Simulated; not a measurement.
{"formula": "MnPd6Pt2", "space_group": "C2/m", "property": "electric field gradients and quadrupole couplings", "method": {"name": "r²SCAN", "program": "dft", "known_error": "In our tests on 74 crystals, none a known magnet or with a U, 83 quadrupole couplings lay typically 10% from the measured ones, but small ones can be far off, and in four salts with nearly degenerate d orbitals Fe's Mössbauer splittings were mostly 1.6 to 3 times too large."}, "notes": ["Spin–orbit coupling is left out, which can move the gradients at and beside Pt. In our tests it moved some heavy elements' by next to nothing, and Bi's in Bi₂Se₃ by over half.", "The gradients are those of the magnetic state, whose order, uneven filling of the orbitals or slight distortion can give a site a gradient or an asymmetry that the structure's symmetry forbids.", "The remaining notes are on the crystal's structure and ground state.", "r²SCAN can give a metal moments that are too large, or that the real one lacks, and can choose the wrong order."], "caution": "Some of these results are doubtful; see the notes after them.", "values": {"sites": null}, "structure": {"cell": {"a": 8.73, "b": 3.924, "c": 8.251, "beta": 72.06}, "sites": [["Mn", "2a", 0, 0, 0], ["Pd", "4i", -0.002, 0, 0.6712], ["Pd", "4i", 0.3334, 0, 0.5553], ["Pd", "4i", 0.3317, 0, 0.8897], ["Pt", "4i", 0.3374, 0, 0.2191]], "relaxed_in": "r²SCAN", "starting_structure": "a calculated one from the Alexandria database"}, "ground_state": {"method": "r²SCAN", "program": "dft", "energy_above_hull_meV_per_atom": 25, "magnetic_order": "antiferromagnetic", "kind_of_order_is_decided_in_this_method": false}, "notes_on_the_results": {"notes": ["The gradients are for atoms at rest. Vzz is the tensor's principal value of largest size, in 10²¹ V/m², and η its asymmetry. A site's number counts its element's sites in the structure's order. None is given as a value, since a gradient at Pt didn't settle.", "The gradient at Pt didn't settle, since its Vzz of about −1.32 changes by 0.45 on a coarser mesh of k-points.", "Vzz at other sites: Mn +1.22, Pd1 −1.04, Pd2 +2.03, Pd3 +1.32.", "At another element's site that isn't called unsure, a coarser mesh of k-points may change the gradient by up to a quarter, or by 0.04 × 10²¹ V/m² where it is small.", "The remaining notes are on the crystal's structure and ground state.", "The crystal's relaxation moved far from the starting structure.", "The magnetic order is undecided, since the lowest states are too close to rank with confidence."]}, "run_times": {"this_property": ["r²SCAN single point with electric field gradients (18 atoms, 756 k-points, spin-polarised, 800 eV cutoff): 11 min on 32 vCPUs (Intel Xeon).", "r²SCAN single point with electric field gradients (18 atoms, 336 k-points, spin-polarised, 800 eV cutoff): 8.3 min on 16 vCPUs (Intel Xeon).", "Together these used 8.0 vCPU-hours."]}}